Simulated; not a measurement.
{"formula": "Rb2Tl2CdBr6", "space_group": "C2/m", "property": "spin–orbit splittings at the band edges", "method": {"name": "r²SCAN with spin–orbit coupling", "program": "dft", "known_error": "In our tests on 11 semiconductors with no atom heavier than tellurium, r²SCAN's split-off energies were typically 5% under the measured ones (in Carrier and Wei, arXiv:cond-mat/0403409), while its gaps are usually too narrow, and its spin splittings have had only one test against measurement (Sakano et al., arXiv:1205.3005)."}, "notes": ["The bands, and so the gap, were made self-consistent with spin–orbit coupling, with no atom moved.", "The crystal has an inversion, which with time reversal keeps every level twofold, so no band's spins are split.", "Coordinates of k are in the reciprocal axes of the conventional cell.", "The remaining notes are on the crystal's structure and ground state.", "Without spin–orbit coupling, the gap in r²SCAN+rVV10 of a halide of Tl or Pb is typically about 10% too narrow.", "With spin–orbit coupling a gap in r²SCAN+rVV10 is usually too narrow, so it needn't be nearer the real one than the gap without."], "values": {"r²SCAN_gap_without_the_coupling_eV": 3.3, "r²SCAN_gap_with_the_coupling_eV": 3.15, "valence_top_at": "near k = (0.58, 0, 0)", "conduction_bottom_at": "near k = (0.58, 0, −0.04)", "valence_spin_splitting_meV": 0, "valence_spin_splitting_coefficient_α_eV_Å": 0, "conduction_spin_splitting_meV": 0, "conduction_spin_splitting_coefficient_α_eV_Å": 0}, "structure": {"cell": {"a": 8.452, "b": 13.449, "c": 7.582, "beta": 110.38}, "sites": [["Rb", "4g", 0, 0.3431, 0], ["Tl", "4h", 0, 0.1848, 0.5], ["Cd", "2a", 0, 0, 0], ["Br", "4i", 0.1867, 0, 0.7584], ["Br", "8j", 0.2175, 0.1443, 0.2269]], "relaxed_in": "r²SCAN+rVV10", "starting_structure": "a calculated one from the Alexandria database"}, "ground_state": {"method": "r²SCAN+rVV10", "program": "dft", "energy_above_hull_meV_per_atom": 62, "magnetic_order": "none"}, "notes_on_the_results": {"notes": ["Without the coupling, neither edge is a threefold level that lies clear of the other bands, so no split-off energy is given."]}, "run_times": {"this_property": ["r²SCAN single point, 2 runs (11 atoms): 14 s (3×3×3 k-mesh) and 35 s (96 k-points) on 4 vCPUs (Intel Xeon).", "r²SCAN single point with band energies (11 atoms, 3×3×3 k-mesh, bands at 81 k-points): 14 s on 16 vCPUs (Intel Xeon).", "r²SCAN single point with band energies, 2 runs (11 atoms, 3×3×3 k-mesh): 18 s (bands at 22 k-points) and 20 s (bands at 29 k-points) on 4 vCPUs (Intel Xeon).", "r²SCAN+SOC single point with band energies (11 atoms, 3×3×3 k-mesh, with a search for the band edges over many further k-points): 16 s on 16 vCPUs (Intel Xeon).", "Together these used 14 vCPU-minutes."]}}